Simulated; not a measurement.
{"formula": "CaAu2F12", "space_group": "P-4m2", "property": "shifts of the vibrations at Γ with pressure", "method": {"name": "harmonic modes at Γ, from force constants by displacements in r²SCAN+rVV10, in cells with 2% less and more volume, with the shape and atoms relaxed", "program": "The DFT code, with our own scripts for the modes and their slopes", "known_error": "In our tests on 14 insulators without moments, half of 62 measured slopes, all under 10 cm⁻¹ per GPa, were met within 0.4, and nine in ten within 1.1."}, "notes": ["A Grüneisen parameter is −d ln ν/d ln V, and a slope is that times the frequency over the bulk modulus, both at zero pressure and 0 K.", "A line whose frequency is imaginary or zero is given no shift.", "In our tests, two codes' Grüneisen parameters differed by up to 0.15 for lines above 170 cm⁻¹, and mostly by up to 0.4 for those from 90 to 150, and none under 90 was compared. For a line near 90 cm⁻¹ that pressure softens fast, they were −5.9 and −4.4.", "Polar modes are taken at their transverse frequencies.", "A negative frequency is an imaginary one.", "The values leave out spin–orbit coupling.", "The remaining notes are on the crystal's structure and ground state.", "A real form can lie above another if it is made at high pressure or temperature. DFT can also misrank two forms, as r²SCAN puts rutile above anatase, and hcp Co above bcc.", "In our tests on compounds of Rh, Ir, Pd, Pt or Au with oxygen or a halogen, the gap in r²SCAN+rVV10 was typically 30 to 50% narrower than HSE06's, which may itself be too wide."], "caution": "Some of these results are doubtful; see the notes after them.", "values": {"highest_mode_slope_cm-1_per_GPa": 7.3, "highest_mode_gruneisen_parameter": 0.2, "least_gruneisen_parameter_of_modes_from_50_cm-1": -0.7, "modes": [{"frequency_cm-1": -47, "symmetry": "E", "allowed_in": "Raman and infrared", "gruneisen_parameter": null, "slope_cm-1_per_GPa": null, "kinetic_energy_and_motion": "F 79%; turns AuF₆ groups"}, {"frequency_cm-1": 69, "symmetry": "A1", "allowed_in": "Raman", "gruneisen_parameter": 1.1, "slope_cm-1_per_GPa": 4.4, "kinetic_energy_and_motion": "Au 69%, F 31%; shifts AuF₆ groups"}, {"frequency_cm-1": 76, "symmetry": "E", "allowed_in": "Raman and infrared", "gruneisen_parameter": 1.9, "slope_cm-1_per_GPa": 8.0, "kinetic_energy_and_motion": "Au 51%, F 49%; shifts AuF₆ groups"}, {"frequency_cm-1": 78, "symmetry": "A2", "allowed_in": "neither Raman nor infrared", "gruneisen_parameter": -0.7, "slope_cm-1_per_GPa": -3.0, "kinetic_energy_and_motion": "F 100%; turns AuF₆ groups"}, {"frequency_cm-1": 89, "symmetry": "B1", "allowed_in": "Raman", "gruneisen_parameter": -0.6, "slope_cm-1_per_GPa": -2.9, "kinetic_energy_and_motion": "F 100%; turns AuF₆ groups"}, {"frequency_cm-1": 98, "symmetry": "E", "allowed_in": "Raman and infrared", "gruneisen_parameter": 2.1, "slope_cm-1_per_GPa": 11.8, "kinetic_energy_and_motion": "F 88%; turns AuF₆ groups"}, {"frequency_cm-1": 149, "symmetry": "E", "allowed_in": "Raman and infrared", "gruneisen_parameter": 0.6, "slope_cm-1_per_GPa": 4.8, "kinetic_energy_and_motion": "Ca 65%, F 31%"}, {"frequency_cm-1": 169, "symmetry": "B2", "allowed_in": "Raman and infrared", "gruneisen_parameter": 0.6, "slope_cm-1_per_GPa": 5.4, "kinetic_energy_and_motion": "Ca 86%"}, {"frequency_cm-1": 181, "symmetry": "E", "allowed_in": "Raman and infrared", "gruneisen_parameter": -0.18, "slope_cm-1_per_GPa": -1.8, "kinetic_energy_and_motion": "F 98%; bends AuF₆ groups"}, {"frequency_cm-1": 217, "symmetry": "E", "allowed_in": "Raman and infrared", "gruneisen_parameter": 0.35, "slope_cm-1_per_GPa": 4.2, "kinetic_energy_and_motion": "F 99%; bends AuF₆ groups"}, {"frequency_cm-1": 236, "symmetry": "A2", "allowed_in": "neither Raman nor infrared", "gruneisen_parameter": 0.06, "slope_cm-1_per_GPa": 0.8, "kinetic_energy_and_motion": "F 100%; bends AuF₆ groups"}, {"frequency_cm-1": 236, "symmetry": "E", "allowed_in": "Raman and infrared", "gruneisen_parameter": 0.3, "slope_cm-1_per_GPa": 4.0, "kinetic_energy_and_motion": "F 90%; bends AuF₆ groups"}, {"frequency_cm-1": 253, "symmetry": "B2", "allowed_in": "Raman and infrared", "gruneisen_parameter": -0.12, "slope_cm-1_per_GPa": -1.7, "kinetic_energy_and_motion": "F 94%; bends AuF₆ groups"}, {"frequency_cm-1": 254, "symmetry": "E", "allowed_in": "Raman and infrared", "gruneisen_parameter": 0.21, "slope_cm-1_per_GPa": 3.0, "kinetic_energy_and_motion": "F 94%; bends AuF₆ groups"}, {"frequency_cm-1": 255, "symmetry": "B1", "allowed_in": "Raman", "gruneisen_parameter": -0.01, "slope_cm-1_per_GPa": -0.1, "kinetic_energy_and_motion": "F 100%; bends AuF₆ groups"}, {"frequency_cm-1": 264, "symmetry": "A1", "allowed_in": "Raman", "gruneisen_parameter": -0.13, "slope_cm-1_per_GPa": -1.9, "kinetic_energy_and_motion": "F 95%; bends AuF₆ groups"}, {"frequency_cm-1": 267, "symmetry": "E", "allowed_in": "Raman and infrared", "gruneisen_parameter": 0.2, "slope_cm-1_per_GPa": 3.0, "kinetic_energy_and_motion": "F 86%; bends AuF₆ groups"}, {"frequency_cm-1": 288, "symmetry": "B2", "allowed_in": "Raman and infrared", "gruneisen_parameter": 0.11, "slope_cm-1_per_GPa": 1.8, "kinetic_energy_and_motion": "F 84%; bends AuF₆ groups"}, {"frequency_cm-1": 304, "symmetry": "A1", "allowed_in": "Raman", "gruneisen_parameter": 0.03, "slope_cm-1_per_GPa": 0.5, "kinetic_energy_and_motion": "F 92%; bends AuF₆ groups"}, {"frequency_cm-1": 324, "symmetry": "E", "allowed_in": "Raman and infrared", "gruneisen_parameter": -0.04, "slope_cm-1_per_GPa": -0.8, "kinetic_energy_and_motion": "F 84%, Au 16%; bends AuF₆ groups"}, {"frequency_cm-1": 586, "symmetry": "A2", "allowed_in": "neither Raman nor infrared", "gruneisen_parameter": 0.22, "slope_cm-1_per_GPa": 7.1, "kinetic_energy_and_motion": "F 100%; stretches Au–F antisymmetrically"}, {"frequency_cm-1": 586, "symmetry": "B1", "allowed_in": "Raman", "gruneisen_parameter": 0.21, "slope_cm-1_per_GPa": 7.0, "kinetic_energy_and_motion": "F 100%; stretches Au–F antisymmetrically"}, {"frequency_cm-1": 590, "symmetry": "A1", "allowed_in": "Raman", "gruneisen_parameter": 0.18, "slope_cm-1_per_GPa": 5.8, "kinetic_energy_and_motion": "F 100%; stretches Au–F"}, {"frequency_cm-1": 591, "symmetry": "B2", "allowed_in": "Raman and infrared", "gruneisen_parameter": 0.18, "slope_cm-1_per_GPa": 6.0, "kinetic_energy_and_motion": "F 100%; stretches Au–F"}, {"frequency_cm-1": 611, "symmetry": "A1", "allowed_in": "Raman", "gruneisen_parameter": 0.32, "slope_cm-1_per_GPa": 11.1, "kinetic_energy_and_motion": "F 99%; stretches Au–F"}, {"frequency_cm-1": 612, "symmetry": "B2", "allowed_in": "Raman and infrared", "gruneisen_parameter": 0.33, "slope_cm-1_per_GPa": 11.2, "kinetic_energy_and_motion": "F 99%; stretches Au–F antisymmetrically"}, {"frequency_cm-1": 630, "symmetry": "E", "allowed_in": "Raman and infrared", "gruneisen_parameter": 0.25, "slope_cm-1_per_GPa": 8.6, "kinetic_energy_and_motion": "F 84%, Au 16%; stretches Au–F antisymmetrically"}, {"frequency_cm-1": 641, "symmetry": "E", "allowed_in": "Raman and infrared", "gruneisen_parameter": 0.21, "slope_cm-1_per_GPa": 7.5, "kinetic_energy_and_motion": "F 82%, Au 18%; stretches Au–F antisymmetrically"}, {"frequency_cm-1": 656, "symmetry": "A1", "allowed_in": "Raman", "gruneisen_parameter": 0.17, "slope_cm-1_per_GPa": 6.1, "kinetic_energy_and_motion": "F 83%, Au 17%; stretches Au–F antisymmetrically"}, {"frequency_cm-1": 657, "symmetry": "B2", "allowed_in": "Raman and infrared", "gruneisen_parameter": 0.2, "slope_cm-1_per_GPa": 7.3, "kinetic_energy_and_motion": "F 83%, Au 17%; stretches Au–F antisymmetrically"}], "bulk_modulus_GPa": 18, "percent_change_of_axes_for_1_percent_of_volume": {"a": 0.3, "c": 0.41}}, "structure": {"cell": {"a": 6.015, "c": 6.465}, "sites": [["Ca", "1a", 0, 0, 0], ["Au", "2g", 0, 0.5, 0.2391], ["F", "2g", 0, 0.5, 0.5316], ["F", "2g", 0, 0.5, 0.9435], ["F", "8l", 0.2066, 0.2579, 0.2282]], "relaxed_in": "r²SCAN+rVV10", "starting_structure": "a calculated one from the Materials Project"}, "ground_state": {"method": "r²SCAN+rVV10", "program": "dft", "energy_above_hull_meV_per_atom": 34, "magnetic_order": "none"}, "notes_on_the_results": {"notes": ["The lowest frequency is too near zero to tell whether the crystal would distort, since for such a vibration a real one under 56 cm⁻¹ can't be told from an imaginary one.", "Its harmonic spectrum, by frozen waves, has a mode of 47i cm⁻¹ at Γ, so the crystal may distort at 0 K, and all of this is for the undistorted structure.", "The remaining notes are on the crystal's structure and ground state.", "The crystal lies 34 meV per atom above another structure of this formula, one built by analogy in space group C2."]}, "run_times": {"this_property": ["r²SCAN+rVV10 relaxation in a fixed cell, 7 runs (15 atoms, 144 k-points): from 9 s (1 step) to 15 s (5 steps) on 16 vCPUs, summing to 81 s.", "r²SCAN+rVV10 finite-difference Γ-point phonons with their ground state, 2 runs (15 atoms, 5×5×5 k-mesh): 90 s to 1.7 min each on 16 vCPUs (AMD EPYC).", "r²SCAN+rVV10 finite-difference Γ-point phonons with their ground state (15 atoms, 5×5×5 k-mesh): 1.8 min on 16 vCPUs (AMD EPYC).", "Together these used 1.7 vCPU-hours."]}}